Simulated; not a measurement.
{"formula": "NH4AsO2", "space_group": "P2_1/c", "property": "large polarons", "method": {"name": "r²SCAN+rVV10, by Fröhlich's model and Feynman's solution of it, from the band masses, the Born charges and the vibrations at Γ, with the response to a field in r²SCAN", "program": "dft", "known_error": "In our tests on six simple semiconductors and halides, the electrons' coupling lay within 20% of the value that follows from measurements in five (listed by Devreese, arXiv:cond-mat/0004497) and was half of it in CuCl (whose measured phonon we took from memory), and holes, edges of d or f bands and compounds of Pb, Bi or Po weren't tested."}, "notes": ["Spin–orbit coupling is left out. Where an edge is made of the levels of As, other than s levels, it can change that carrier's mass severalfold, and the other values change with the mass.", "Masses are in electron masses, at the polar phonons' energy from each band edge, and α is the Fröhlich coupling. The model leaves out short-range forces, which can trap a carrier whatever its α.", "Here k is in the reciprocal vectors of the cell that is given.", "The remaining notes are on the crystal's structure and ground state.", "The gap in r²SCAN+rVV10 is typically 20 to 30% too narrow, by our tests."], "structure": {"cell": {"a": 5.129, "b": 4.746, "c": 12.138, "beta": 87.51}, "sites": [["N", "4e", 0.2475, 0.2456, 0.4955], ["H", "4e", 0.0922, 0.251, 0.9433], ["H", "4e", 0.2395, 0.063, 0.5438], ["H", "4e", 0.2382, 0.0772, 0.0471], ["H", "4e", 0.422, 0.2502, 0.9493], ["As", "4e", 0.2835, 0.7236, 0.2491], ["O", "4e", 0.2346, 0.7428, 0.6099], ["O", "4e", 0.3823, 0.144, 0.7497]], "relaxed_in": "r²SCAN+rVV10", "starting_structure": "a measured one from the Crystallography Open Database"}, "values": {"electron_frohlich_coupling": 3.12, "electron_polaron_binding_meV": 231, "electron_polaron_mass_m_e": 2.7, "hole_frohlich_coupling": 4.6, "hole_polaron_binding_meV": 343, "hole_polaron_mass_m_e": null, "mean_longitudinal_polar_phonon_meV": 71}, "ground_state": {"method": "r²SCAN+rVV10", "program": "dft", "energy_above_hull_meV_per_atom": 0, "magnetic_order": "none"}, "notes_on_the_results": {"notes": ["ε∞ is 3.14 and ε₀ is 7.32, and 1/ε∞ − 1/ε₀, as a mean over directions, is 0.179. The longitudinal polar modes that screen most lie between 27 and 190 meV. One mean stands for them only roughly.", "Electrons, at a point near k = (0.5, 0.37, 0): the conductivity mass is 1.2, and α uses ⟨√m⟩² = 1.4. Summed over the polar modes, α is 3.12, and with a mean phonon of 71 meV the length √(ħ/2mω) is 6.3 Å. The polaron is bound by 231 meV, and its mass is 2.7. With the band's anisotropy, the coupling adds to the polaron's mass, to first order, as α = 3.79 would in a round band. By direction and band, the masses run from about 0.54 to 4.2 or more, so one mass stands for them only roughly.", "Holes, at a point near k = (0.25, 0, 0.06): the conductivity mass is 2.7, and α uses ⟨√m⟩² = 2.8. Summed over the polar modes, α is 4.60, and with a mean phonon of 70 meV the length √(ħ/2mω) is 4.4 Å. The polaron is bound by 343 meV, and its mass is 12. With the band's anisotropy, the coupling adds to the polaron's mass, to first order, as α = 5.80 would in a round band. By direction and band, the masses run from about 1.2 to 13 or more, so one mass stands for them only roughly. The polaron's mass counts as no value, since at so strong a coupling it rises steeply with any error in α, and the carrier may trap itself.", "Each band within 0.12 eV of an edge is calculated out to 0.4 Å⁻¹ from it, and interpolated smoothly between the calculated directions. The conductivity mass is from the carriers' mean squared speed in those bands, by Boltzmann's weights. Their kT is set to two fifths of the phonons' energy, so that a parabolic band's current would be carried at that energy.", "For the coupling and the range of masses, a band is taken as a parabola in each direction, which understates α and the polaron's mass where it flattens further out. Where it doesn't reach the phonons' energy, the parabola is fitted where it comes nearest to that, and is rough. In the coupling, a split-off band counts by its Boltzmann factor at 300 K, or is left out if it's over 0.04 eV away and flat in some direction. A polaron's mass is the conductivity mass times the factor that Feynman's whole solution gives for the ellipsoid that best fits its band.", "The remaining notes are on the crystal's structure and ground state.", "Its volume ends 6% smaller than in the measured structure from which it began. The calculation leaves out thermal and zero-point expansion."]}, "run_times": {"this_property": ["r²SCAN+rVV10 finite-difference Γ-point phonons with their ground state (32 atoms, 32 k-points): 2.0 min on 16 vCPUs (AMD EPYC).", "r²SCAN DFPT permittivity and Born charges with their ground state (32 atoms, 32 k-points, further k-points of its own for the field's response): 19 s on 16 vCPUs (Intel Xeon).", "r²SCAN+rVV10 single point with band energies, 2 runs (32 atoms, 32 k-points, bands at 196 k-points): 9 to 11 s each on 16 vCPUs (AMD EPYC).", "r²SCAN+rVV10 single point with band energies (32 atoms, 32 k-points, bands at 197 k-points): 28 s on 16 vCPUs (Intel Xeon).", "Together these used 49 vCPU-minutes."]}}